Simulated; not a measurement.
{"formula": "CaGa2As2", "space_group": "P6_3/mmc", "property": "point defect", "of": {"defect": "Te on As's site"}, "method": {"name": "HSE06 supercell at one k-point, with the atoms held where r²SCAN left them after a search in PBEsol, and corrected for its size", "program": "VASP 6.6.1, with our DFT code for the band gap and the permittivities, and pydefect 0.10.1 for the correction"}, "notes": ["Only the nearest neighbours are listed, so longer bonds may be left out.", "A shallow level's depth isn't the hybrid's own, since the model takes its mass and permittivity from the study in r²SCAN."], "caution": "Some of these results are doubtful; see the notes after them.", "structure": {"cell": {"a": 3.975, "c": 16.729}, "sites": [["Ca", "2a", 0, 0, 0], ["Ga", "4f", "1/3", "2/3", 0.1769], ["As", "4f", "1/3", "2/3", 0.6153]], "relaxed_in": "r²SCAN", "starting_structure": "a guess, made by putting other elements into another crystal's structure, and relaxing or resizing it with learned potentials"}, "values": {"host_band_gap_eV": 0.48, "stable_charges": [1, 0], "transition_levels": [{"charges": "+1/0", "above_valence_band_eV": 0.47, "below_conduction_band_eV": 0.01, "kind": "shallow donor"}]}, "ground_state": {"method": "r²SCAN", "program": "our DFT code", "energy_above_hull_meV_per_atom": 0, "magnetic_order": "none"}, "notes_on_the_results": {"notes": ["Charges from +1 to −1 were calculated, in a supercell of 70 atoms whose images lie 10.5 Å apart. There, at one mean-value k-point, away from Γ, VASP relaxed twelve defect structures with PBEsol, and then, with r²SCAN, the best at each charge that the defect held. A relaxation stops, often at its first step in the second functional, once it is predicted to gain under 4 meV more in the first or 8 meV in the second, and that gain is counted. One that runs out of steps may have up to 50 meV left. The size correction (after Kumagai and Oba) uses a static permittivity of 16 to 20 by axis, from our DFT code's perturbation theory with r²SCAN. That functional gives this crystal a direct gap of only 0.44 eV, so the permittivity is a rough one, from a coarse k-mesh that avoids the points of high symmetry.", "VASP then ran HSE06 on three of the defect's structures and on the perfect cell, with the atoms held. Those are the states that were stable in r²SCAN or might become so, and the hybrid hasn't tested any other charge. The valence-band top is the perfect cell's highest level, moved by r²SCAN's step from its k-point to the true top, and the gap of 0.5 eV is HSE06's by our DFT code.", "As the Fermi level rises through the gap, the defect's charge goes from +1 to 0. (+1/0) is shallow: no deeper state of its electron was found, and a hydrogen-like model with a calculated band mass of 0.24 free-electron masses binds it by roughly 0.011 eV. No negative state was found to be stable in the gap (though the crossing (+1/−1) lies only 0.05 eV inside the conduction band).", "Counting from the valence-band top, the study from r²SCAN's energies, in the same gap, has (+1/−1) at 0.43 eV.", "At a charge of +1, it has 3 Ga at 2.76 Å and 3 Ca at 3.18 Å, where As had 3 Ga at 2.52 Å and 3 Ca at 3.00 Å.", "The remaining notes are on the crystal's structure and ground state.", "In r²SCAN, a gap as narrow as this crystal's is often half the real one, or less."], "on_the_method": {"known_error": "Twenty donors' levels were 0.13 eV from measured ones on average, but the eight deeper than 0.1 eV were 0.3 off and the worst 1.2."}}, "run_times": {"this_property": ["Our DFT code, r²SCAN single point (10 atoms, 72 k-points): 11 s on 4 vCPUs (Intel Xeon).", "Our DFT code, HSE06 single point with band energies, 2 runs (10 atoms, 98 k-points): 47 s (bands at 1 k-point) and 58 s (bands at 3 k-points) on 16 vCPUs (AMD EPYC).", "Our DFT code, r²SCAN single point with band energies (10 atoms, 128 k-points, bands at 4 k-points): 11 s on 4 vCPUs (Intel Xeon).", "Our DFT code, r²SCAN DFPT permittivity and Born charges with their ground state (10 atoms, 72 k-points): 87 s on 16 vCPUs (AMD EPYC).", "Our DFT code, r²SCAN DFPT Γ-point phonons with their ground state (10 atoms, 72 k-points): 12 min on 16 vCPUs (Intel Xeon).", "pydefect, finite-size charge corrections, 13 runs: 2 to 3 s each on 4 vCPUs, summing to 27 s.", "Its runs, timed or not, include those on the perfect crystal, and the semilocal search for the defect's structures."]}}